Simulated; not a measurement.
{"formula": "CaCO3", "space_group": "R-3c", "property": "shifts of the vibrations at Γ with pressure", "method": {"name": "harmonic modes at Γ, from force constants by perturbation theory in r²SCAN, in cells with 2% less and more volume, with the shape and atoms relaxed", "program": "The DFT code, with our own scripts for the modes and their slopes", "known_error": "In our tests on 14 insulators without moments, half of 62 measured slopes, all under 10 cm⁻¹ per GPa, were met within 0.4, and nine in ten within 1.1."}, "notes": ["A Grüneisen parameter is −d ln ν/d ln V, and a slope is that times the frequency over the bulk modulus, both at zero pressure and 0 K.", "In our tests, two codes' Grüneisen parameters differed by up to 0.15 for lines above 170 cm⁻¹, and mostly by up to 0.4 for those from 90 to 150, and none under 90 was compared. For a line near 90 cm⁻¹ that pressure softens fast, they were −5.9 and −4.4.", "Polar modes are taken at their transverse frequencies.", "The remaining notes are on the crystal's structure and ground state.", "The gap in r²SCAN is typically 20 to 30% too narrow, by our tests."], "structure": {"cell": {"a": 5.004, "c": 16.967}, "sites": [["Ca", "6b", 0, 0, 0], ["C", "6a", 0, 0, 0.25], ["O", "18e", 0.2571, 0, 0.25]], "relaxed_in": "r²SCAN", "starting_structure": "a measured one from the Crystallography Open Database"}, "values": {"highest_mode_slope_cm-1_per_GPa": 5.8, "highest_mode_gruneisen_parameter": 0.32, "least_gruneisen_parameter_of_modes_from_50_cm-1": -4.8, "modes": [{"frequency_cm-1": 98, "symmetry": "A2u", "allowed_in": "infrared", "gruneisen_parameter": -4.8, "slope_cm-1_per_GPa": -5.9, "kinetic_energy_and_motion": "O 79%, Ca 19%; turns CO₃ groups"}, {"frequency_cm-1": 101, "symmetry": "Eu", "allowed_in": "infrared", "gruneisen_parameter": -3.5, "slope_cm-1_per_GPa": -4.5, "kinetic_energy_and_motion": "O 72%, Ca 27%; turns CO₃ groups"}, {"frequency_cm-1": 160, "symmetry": "Eg", "allowed_in": "Raman", "gruneisen_parameter": 1.7, "slope_cm-1_per_GPa": 3.4, "kinetic_energy_and_motion": "O 85%, C 15%; shifts CO₃ groups"}, {"frequency_cm-1": 177, "symmetry": "A2g", "allowed_in": "neither Raman nor infrared", "gruneisen_parameter": 0.66, "slope_cm-1_per_GPa": 1.5, "kinetic_energy_and_motion": "O 92%; turns CO₃ groups"}, {"frequency_cm-1": 224, "symmetry": "Eu", "allowed_in": "infrared", "gruneisen_parameter": 2.16, "slope_cm-1_per_GPa": 6.1, "kinetic_energy_and_motion": "Ca 89%"}, {"frequency_cm-1": 285, "symmetry": "Eg", "allowed_in": "Raman", "gruneisen_parameter": 1.86, "slope_cm-1_per_GPa": 6.7, "kinetic_energy_and_motion": "O 97%; turns CO₃ groups"}, {"frequency_cm-1": 290, "symmetry": "A1u", "allowed_in": "neither Raman nor infrared", "gruneisen_parameter": 1.1, "slope_cm-1_per_GPa": 4.0, "kinetic_energy_and_motion": "Ca 100%"}, {"frequency_cm-1": 297, "symmetry": "Eu", "allowed_in": "infrared", "gruneisen_parameter": 2.57, "slope_cm-1_per_GPa": 9.6, "kinetic_energy_and_motion": "O 52%, Ca 43%"}, {"frequency_cm-1": 308, "symmetry": "A2u", "allowed_in": "infrared", "gruneisen_parameter": 2.72, "slope_cm-1_per_GPa": 10.5, "kinetic_energy_and_motion": "O 52%, Ca 41%"}, {"frequency_cm-1": 317, "symmetry": "A2g", "allowed_in": "neither Raman nor infrared", "gruneisen_parameter": 1.89, "slope_cm-1_per_GPa": 7.5, "kinetic_energy_and_motion": "O 84%, C 16%; shifts CO₃ groups"}, {"frequency_cm-1": 708, "symmetry": "Eu", "allowed_in": "infrared", "gruneisen_parameter": 0.26, "slope_cm-1_per_GPa": 2.3, "kinetic_energy_and_motion": "O 92%; bends CO₃ groups"}, {"frequency_cm-1": 709, "symmetry": "Eg", "allowed_in": "Raman", "gruneisen_parameter": 0.25, "slope_cm-1_per_GPa": 2.2, "kinetic_energy_and_motion": "O 92%; bends CO₃ groups"}, {"frequency_cm-1": 859, "symmetry": "A2u", "allowed_in": "infrared", "gruneisen_parameter": -0.06, "slope_cm-1_per_GPa": -0.6, "kinetic_energy_and_motion": "C 79%, O 21%; bends CO₃ groups"}, {"frequency_cm-1": 865, "symmetry": "A2g", "allowed_in": "neither Raman nor infrared", "gruneisen_parameter": -0.04, "slope_cm-1_per_GPa": -0.5, "kinetic_energy_and_motion": "C 76%, O 24%; bends CO₃ groups"}, {"frequency_cm-1": 1094, "symmetry": "A1u", "allowed_in": "neither Raman nor infrared", "gruneisen_parameter": 0.3, "slope_cm-1_per_GPa": 4.1, "kinetic_energy_and_motion": "O 100%; stretches C–O symmetrically"}, {"frequency_cm-1": 1095, "symmetry": "A1g", "allowed_in": "Raman", "gruneisen_parameter": 0.3, "slope_cm-1_per_GPa": 4.1, "kinetic_energy_and_motion": "O 100%; stretches C–O symmetrically"}, {"frequency_cm-1": 1411, "symmetry": "Eu", "allowed_in": "infrared", "gruneisen_parameter": 0.29, "slope_cm-1_per_GPa": 5.2, "kinetic_energy_and_motion": "C 74%, O 26%; stretches C–O antisymmetrically"}, {"frequency_cm-1": 1443, "symmetry": "Eg", "allowed_in": "Raman", "gruneisen_parameter": 0.32, "slope_cm-1_per_GPa": 5.8, "kinetic_energy_and_motion": "C 74%, O 26%; stretches C–O antisymmetrically"}], "bulk_modulus_GPa": 79, "percent_change_of_axes_for_1_percent_of_volume": {"a": 0.18, "c": 0.64}}, "measured": ["The measured highest Raman-active phonon that isn't an LO mode is 1440 cm⁻¹, by Raman spectroscopy, on a powder (Kim et al., RSC Advances, 2023).", "A measured frequency includes anharmonicity, which a harmonic one leaves out, and a mode that the measurement doesn't see can lie higher.", "Measured: bulk modulus 73.3 GPa (295 K, Voigt-Reuss-Hill average of measured elastic constants).", "Measured: bulk modulus 76.8 GPa (calcite, isotropic polycrystalline average).", "Measured: bulk modulus 71 GPa (calcite)."], "ground_state": {"method": "r²SCAN", "program": "dft", "energy_above_hull_meV_per_atom": 0, "magnetic_order": "none"}, "notes_on_the_results": {"notes": ["A separate calculation of its harmonic spectrum, by frozen waves, found no imaginary mode at its own wavevectors."]}, "run_times": {"this_property": ["r²SCAN relaxation in a fixed cell, 5 runs (10 atoms, 320 k-points): from 5 s (1 step) to 7 s (3 steps) on 16 vCPUs (AMD EPYC), summing to 29 s.", "r²SCAN DFPT Γ-point phonons with their ground state, 3 runs (10 atoms, 108 k-points): 12 s each on 16 vCPUs (AMD EPYC), summing to 36 s.", "Together these used 17 vCPU-minutes."]}}